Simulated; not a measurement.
{"step": "CH2N* → HCN* + H*", "face": "tetragonal WSi₂(112)", "about": "Part of a network of reactions for the thermal atomic layer deposition of WSi2 on itself. The slab was cut from the crystal at rev-vdW-DF2's lattice (a = 3.226, c = 7.858 Å), and is 8.4 Å thick, with its lowest 57% of atoms held and Si outermost. In rev-vdW-DF2 it had the lowest surface energy of 19 endings of 9 low-index faces that aren't polar, each in its smallest cell, at chemical potentials midway between those of the film's equilibria with its two neighbouring solids. In rev-vdW-DF2's tests of this slab with Cl, CO and an adatom, a finer k-mesh than the energies' moved an energy of adsorption by up to 0.005 eV (0.3%), a wider cell (where the site was the same) by 0.04 eV (2.4%), and more held layers by 0.09 eV (5.5%), where the percentages are of those energies' mean size. Its outer atoms shift off their symmetric places, in patterns that lie within 0.02 eV a cell of one another. The film is taken to be this form of the crystal, though it may grow in another, or be amorphous.", "method": "Plane-wave PAW DFT in our DFT code. rev-vdW-DF2 made the structures and vibrations, from starts that learned potentials proposed, and r²SCAN+rVV10, optB88-vdW and RPBE are single points on those structures. optB88-vdW is close kin to rev-vdW-DF2, so their agreement shows little, and RPBE has no dispersion, so it binds large fragments too weakly. A star marks what is adsorbed. Each fragment is alone in its cell on a clean face, where a film that grows is crowded and rough. Energies are electronic, with no zero-point energy unless they say so. The slab is W24Si60, with its lowest 48 atoms held, in a cell of 1.24 nm² by 25 Å, with a dipole correction. Its k-mesh is 2×2 shifted for structures and 3×3 for energies, which are extrapolated from a Gaussian smearing of 0.2 eV. Each energy had a search for lower electronic states. rev-vdW-DF2's also tested for a magnet, and the other methods have spin only where it found one. Wavenumbers are with the slab held still, so by the reduced mass the stretch of a bond to one of its atoms is too low, by up to about half where that atom is much the lighter. Reactants and products are each at their lowest found, and apart, from runs that aren't among those timed here. Atoms count as bonded within 1.22 times the sum of their covalent radii plus 0.1 Å, and hollows of different stacking aren't told apart.", "search": "The learned potential PET-MAD began 18 scans and 40 guesses with the bonds half made, and refined the lowest, which it also tried at 24 other places. Another learned potential climbed from 32 copies of the lowest tops. DFT tried 1 of the lowest paths, and a lower one may exist. Moves between sites and conformers are taken to be faster than the step. One calculator jumped between all these structures, which is the likely cause of any warning on its trajectory's energy.", "known_errors": ["Against 15 barriers of small molecules on Ru, Rh, Ir and NiAl, derived from measurements (three are those of functionals that match molecular beams, one of them RPBE), the mean absolute error was 0.41 eV (46% of the mean size) in rev-vdW-DF2, 0.50 (55%) in r²SCAN+rVV10, 0.35 (39%) in optB88-vdW and 0.16 (18%) in RPBE. On average rev-vdW-DF2 put the 7 from the gas 0.56 eV (77%) too low, the 5 splittings on the surface 0.29 eV (31%) too low and the 3 recombinations 0.28 eV (22%) too high. In rev-vdW-DF2, 29 differences between them of over 0.2 eV (0.87 on average) were 58% off, and 86% had the right sign. So rev-vdW-DF2 missed our pass mark (0.2 eV and 25%, with differences under 50% off and 85% right in sign). RPBE met it. Trends between faces are barely tested. No measured case had a halogen, a precursor or a large ligand, or was on Mo or a silicide.", "A random 162 steps were searched again on PET-MAD alone, about three times as hard and from another seed. In rev-vdW-DF2 its top was over 0.1 eV lower (about 14% of a typical barrier) in 24, and that much higher in 11. Only 10 of the lower ones were converged saddles that lead to the products, and those were at most 0.5 eV lower.", "As a test of the program alone, VASP made r²SCAN+rVV10 single points on the same structures for 1099 steps of smaller fragments without spin. Its barriers differed from our DFT code's by a mean 0.004 eV (0.6% of their mean size), and by at most 0.03."], "outcome": "The top is a saddle that was converged on DFT's forces, with a negative curvature along its mode. DFT relaxations from its two sides gave the structures before and after it. Those could stop at 0.05 eV/Å, so either may be a shelf and no true minimum.", "top_above_the_reactants_eV": {"rev-vdW-DF2": 1.31, "r²SCAN+rVV10": 1.43, "optB88-vdW": 1.37, "RPBE": 1.45, "range": "0.14 eV, 10% of their mean size (0.12 eV without RPBE)"}, "reaction_energy_eV": {"rev-vdW-DF2": 0.19, "r²SCAN+rVV10": 0.14, "optB88-vdW": 0.23, "RPBE": 0.27, "range": "0.13 eV, 63% of their mean size (0.09 eV without RPBE)", "signs": "agree"}, "rates": {"about": "By transition-state theory, at kT/h over the highest in free energy of the top and the two sides, with no tunnelling, diffusion or count of equivalent paths. Where two fragments meet, a constant is per site, and is to be multiplied by both coverages. The adsorbate's atoms vibrate harmonically on a rigid slab, with imaginary modes and those under 50 cm⁻¹ raised to that, which understates the entropy of what is loosely bound.", "°C": [200, 300, 400], "forward": {"rev-vdW-DF2_zero_point_change_to_the_top_eV": -0.19, "rev-vdW-DF2_prefactor_over_the_top_at_300_°C_per_s": "9.8e+12", "log10_rate_constant_per_s": {"rev-vdW-DF2": [1.0, 3.1, 4.7], "r²SCAN+rVV10": [-0.3, 2.1, 3.8], "optB88-vdW": [0.3, 2.6, 4.2], "RPBE": [-0.5, 1.9, 3.7], "range": [1.5, 1.2, 1.0], "range_without_RPBE": [1.3, 1.0, 0.9]}}, "backward": {"rev-vdW-DF2_zero_point_change_to_the_top_eV": -0.08, "rev-vdW-DF2_prefactor_over_the_top_at_300_°C_per_s": "1.1e+13", "log10_rate_constant_per_s": {"rev-vdW-DF2": [1.8, 3.8, 5.3], "r²SCAN+rVV10": [0.0, 2.3, 4.0], "optB88-vdW": [1.6, 3.6, 5.1], "RPBE": [1.3, 3.4, 4.8], "range": [1.8, 1.5, 1.3], "range_without_RPBE": [1.8, 1.5, 1.3]}}}, "in_rev-vdW-DF2": {"apart": {"CH2N*": "C to 1 Si; N to 2 Si", "HCN*": "C to 1 Si and 1 W; N to 2 Si and 1 W", "H*": "H to 1 Si"}, "along_the_path": {"before": {"eV_against_the_top_on_the_structures_mesh": -1.29, "parting_C1–H3_Å": 1.1, "bonded": "C to 1 Si; N to 2 Si"}, "top": {"eV_against_the_top_on_the_structures_mesh": 0.0, "parting_C1–H3_Å": 1.64, "bonded": "C to 1 Si; H to 1 W; N to 2 Si"}, "after": {"eV_against_the_top_on_the_structures_mesh": -0.08, "parting_C1–H3_Å": 2.12, "bonded": "C to 1 Si; H to 1 Si and 1 W; N to 2 Si"}}, "at_the_top": {"bonds_to_the_slab_Å": {"C1–Si(s)": [1.94], "H3–W(s)": [1.9], "N4–Si(s)": [1.81, 1.89]}, "own_bonds_Å": {"C1–H2": 1.1, "C1–N4": 1.35}, "bader_charge_e": -2.01, "bader_charges_e": {"C1": -0.13, "H2": 0.08, "H3": -0.22, "N4": -1.75}, "work_function_eV": {"clean": 4.63, "with_it": 4.34}, "d_band_centre_of_the_bonded_atoms_when_clean_eV": -0.31, "largest_move_of_a_slab_atom_Å": 0.62, "wavenumbers_cm-1": "696i 242 377 414 475 596 677 754 1146 1167 1310 3009", "structure_Å": "C1 0.00 0.00 1.12; H2 0.42 0.44 2.04; H3 0.95 1.03 0.27; N4 0.35 -1.25 0.74; Si(s) -1.43 0.72 0.04; W(s) 0.38 2.10 -1.19; Si(s) -0.74 -2.10 -0.43; Si(s) 1.80 -2.28 0.10"}}, "doubts": ["Some of these results are doubtful; see the notes after them."], "notes_on_the_results": {"doubts": ["HCN* moves distant atoms of the slab by up to 0.54 Å, so its energy may include a change of the face itself."]}, "run_times": ["a search for a fragment's poses with the learned potential PET-MAD (88 atoms): 362 s on 16 vCPUs (Intel Xeon).", "a search for a step's saddles with the learned potential PET-MAD (88 atoms): 872 s on 16 vCPUs (AMD EPYC).", "rev-vdW-DF2 search for a saddle and its ends in our DFT code, with the learned potential PET-MAD choosing the steps (88 atoms): 989 s on 16 vCPUs (Intel Xeon).", "rev-vdW-DF2 relaxation of a slab in our DFT code (84 atoms): 26 s on 16 vCPUs (AMD EPYC).", "rev-vdW-DF2 single point on a slab in our DFT code, with a search for lower electronic states, 3 runs (84 to 88 atoms): 16 to 176 s each on 16 vCPUs (AMD EPYC).", "r²SCAN+rVV10 single point on a slab in our DFT code, with a search for lower electronic states, 2 runs (84 to 88 atoms): 82 to 158 s each on 16 vCPUs (AMD EPYC, Intel Xeon).", "optB88-vdW single point on a slab in our DFT code, with a search for lower electronic states, 2 runs (84 to 88 atoms): 29 to 57 s each on 16 vCPUs (AMD EPYC, Intel Xeon).", "RPBE single point on a slab in our DFT code, with a search for lower electronic states, 2 runs (84 to 88 atoms): 19 to 47 s each on 16 vCPUs (AMD EPYC).", "searches for saddles and their ends with a learned potential, and not DFT (88 atoms): 16 s on one shared H100.", "rev-vdW-DF2 force constants of an adsorbate by finite differences in our DFT code (88 atoms): 648 s on 16 vCPUs (Intel Xeon)."]}